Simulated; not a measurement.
{"formula": "CaMn4Si5O15", "space_group": "P-1", "property": "surface energy and band edges", "of": {"face": "(1 0 0)", "termination": "MnO, with O at 0.63 Å beneath it as cut"}, "method": {"name": "r²SCAN+U (U = 1.7 eV on Mn) on a slab, with HSE06 for the band edges that are marked so", "program": "dft", "known_error": "Magnets with a gap are untested, and on ten faces of other crystals ionisation energies were on average 0.8 eV too low in r²SCAN and 0.4 eV off in HSE06, and up to 1.7 and 1.1 too low. No slab in those tests had a U."}, "notes": ["The slab was started in the crystal's magnetic order, and no other was tried at the face.", "The band edges are the crystal's own, and leave out the face's states in the gap.", "The moments are sizes, for each element's outermost atoms, however deep those lie. Each is within a sphere whose radius is about 0.4 of its atom's shortest bond, so a change in that bond at the face changes the value by that alone.", "The cut isn't flat, but goes round some atoms.", "The cut breaks 15.9 Mn–O (2.13 to 2.35 Å) and 2.3 Ca–O (2.36 Å) bonds per nm², for the two new faces together.", "With a U, the d or f electrons at a face may have several states, and no other was sought.", "The slab is bare and stoichiometric. A learned potential (PET-OMat) chose its cut and starting positions, from which r²SCAN+U relaxed it, with its middle held. A reconstruction may have been missed.", "The remaining notes are on the crystal's structure and ground state.", "In our tests on oxides of divalent Mn or Ni, the gap in r²SCAN with a U was mostly too narrow, by up to 1.8 eV.", "r²SCAN+U can choose the wrong magnetic order, or give one to a crystal that really has none."], "structure": {"cell": {"a": 6.721, "b": 7.724, "c": 11.846, "alpha": 105.5, "beta": 92.39, "gamma": 93.79}, "sites": [["Ca", "2i", 0.1348, 0.0464, 0.192], ["Mn", "2i", 0.299, 0.3051, 0.4781], ["Mn", "2i", 0.3126, 0.4924, 0.7708], ["Mn", "2i", 0.3752, 0.683, 0.0552], ["Mn", "2i", 0.4671, 0.8828, 0.3517], ["Si", "2i", 0.0026, 0.7794, 0.3748], ["Si", "2i", 0.1377, 0.2705, 0.9704], ["Si", "2i", 0.2087, 0.4616, 0.2389], ["Si", "2i", 0.2533, 0.7466, 0.5896], ["Si", "2i", 0.3446, 0.9268, 0.8459], ["O", "2i", 0.0165, 0.5795, 0.2794], ["O", "2i", 0.0532, 0.7431, 0.5045], ["O", "2i", 0.0816, 0.7422, 0.0879], ["O", "2i", 0.1316, 0.3177, 0.1131], ["O", "2i", 0.1577, 0.9298, 0.352], ["O", "2i", 0.1985, 0.0563, 0.9354], ["O", "2i", 0.1994, 0.8638, 0.7222], ["O", "2i", 0.2354, 0.2017, 0.6313], ["O", "2i", 0.2467, 0.3269, 0.317], ["O", "2i", 0.3071, 0.5525, 0.6003], ["O", "2i", 0.3093, 0.4007, 0.9359], ["O", "2i", 0.3861, 0.7524, 0.8893], ["O", "2i", 0.3949, 0.6005, 0.2314], ["O", "2i", 0.4409, 0.8436, 0.5407], ["O", "2i", 0.4622, 0.9545, 0.1769]], "relaxed_in": "r²SCAN+U (U = 1.7 eV on Mn)", "starting_structure": "a measured one from the Crystallography Open Database", "slab": {"atoms": 150, "thickness_A": 20.1, "surface_cell": {"a": 7.72, "b": 11.85, "gamma": 105.5}}}, "values": {"surface_energy_J_per_m2": 1.03, "ionisation_energy_eV": 5.84, "electron_affinity_eV": 2.48, "ionisation_energy_hse06_eV": 6.49, "electron_affinity_hse06_eV": 2.13, "gap_at_face_eV": 2.61, "filled_surface_states_above_valence_top_eV": 0.11, "empty_surface_states_below_conduction_bottom_eV": 0.64, "tensile_surface_stress_averaged_over_directions_N_per_m": 0.8, "outer_atoms_move_out_from_slab_middle_A": {"Mn": -0.38, "O": -0.03}, "moment_within_spheres_of_topmost_atoms_μB": {"Mn": 3.88}, "their_moment_within_spheres_in_the_crystal_μB": {"Mn": 4.25}}, "ground_state": {"method": "r²SCAN+U", "program": "dft", "energy_above_hull_meV_per_atom": 0, "magnetic_order": "ferrimagnetic"}, "run_times": {"this_property": ["The learned potential PET-OMat, first guess at the structure, which DFT may not use (50 atoms): 22 s on 4 vCPUs (AMD EPYC).", "The learned potential PET-OMat, screening and relaxations of candidate slabs, 6 runs: from 8 s (at most 96 atoms) to 37 min (at most 200 atoms, 14 faces) on 16 vCPUs, summing to 56 min.", "r²SCAN+U relaxation in a fixed cell (100 atoms, 6 k-points, spin-polarised, cell with vacuum, 5 steps): 7 s on one H100 GPU.", "r²SCAN+U relaxation in a fixed cell (150 atoms, 4 k-points, spin-polarised, cell with vacuum, 5 steps): 3.0 min on 16 vCPUs (Intel Xeon 6975P-C).", "r²SCAN+U single point, 2 runs (6 k-points, spin-polarised, cell with vacuum): 6 s (100 atoms) and 9 s (150 atoms) on one H100 GPU.", "r²SCAN+U single point, 2 runs (50 atoms, spin-polarised): 91 s (24 k-points) and 2.5 min (30 k-points) on 4 vCPUs.", "r²SCAN+U relaxation in a fixed cell, 4 runs (spin-polarised, cell with vacuum, 6 steps): from 2.8 min (100 atoms, 6 k-points) to 9.7 min (250 atoms, 4 k-points) on 16 vCPUs (AMD EPYC), summing to 22 min.", "r²SCAN+U single point, 8 runs (spin-polarised): from 32 s (50 atoms, 24 k-points) to 6.1 min (250 atoms, 6 k-points, cell with vacuum) on 16 vCPUs (AMD EPYC), summing to 17 min.", "r²SCAN+U single point with band energies, 5 runs (spin-polarised): from 21 s (50 atoms, 12 k-points, bands at 1 k-point) to 24 min (250 atoms, 6 k-points, bands at 14 k-points, cell with vacuum) on 16 vCPUs (AMD EPYC), summing to 42 min.", "HSE06 single point with band energies (50 atoms, 12 k-points, bands at 1 k-point, spin-polarised): 75 s on 32 vCPUs (AMD EPYC).", "HSE06 single point, 3 runs (spin-polarised, cell with vacuum): from 2.5 min (100 atoms, 2 k-points) to 8.0 min (150 atoms, 2 k-points) on 16 vCPUs (AMD EPYC), summing to 17 min.", "Together these used 43 vCPU-hours and 22 s of an H100.", "These runs were for 3 cuts of its faces together."]}}